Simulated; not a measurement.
{"step": "CH3C(CH)C(CH2)CH3* + O* → CH3C(C)C(CH2)CH3* + OH*", "face": "Ru(10-15)", "about": "Part of a network of reactions for the thermal atomic layer deposition of Ru on itself. The slab was cut from the crystal at rev-vdW-DF2's lattice (a = 2.711, c = 4.276 Å), and is 7.2 Å thick, with its lowest 50% of atoms held. It has narrow (0001) terraces, between steps of both close-packed sorts. In rev-vdW-DF2's tests of this slab with Cl, CO and an adatom, a finer k-mesh than the energies' moved an energy of adsorption by up to 0.01 eV (0.6%), a wider cell (where the site was the same) by 0.01 eV (0.6%), and more held layers by 0.13 eV (7.0%), where the percentages are of those energies' mean size.", "method": "Plane-wave PAW DFT in our DFT code. rev-vdW-DF2 made the structures and vibrations, from starts that learned potentials proposed, and r²SCAN+rVV10, optB88-vdW and RPBE are single points on those structures. optB88-vdW is close kin to rev-vdW-DF2, so their agreement shows little, and RPBE has no dispersion, so it binds large fragments too weakly. A star marks what is adsorbed. Each fragment is alone in its cell on a clean face, where a film that grows is crowded and rough. Energies are electronic, with no zero-point energy unless they say so. The slab is Ru80, with its lowest 40 atoms held, in a cell of 1.35 nm² by 25 Å, with a dipole correction. Its k-mesh is 2×2 shifted for structures and 3×3 for energies, which are extrapolated from a Gaussian smearing of 0.2 eV. Each energy had a search for lower electronic states. rev-vdW-DF2's also tested for a magnet, and the other methods have spin only where it found one. Wavenumbers are with the slab held still, so by the reduced mass the stretch of a bond to one of its atoms is too low, by up to about half where that atom is much the lighter. Reactants and products are each at their lowest found, and apart, from runs that aren't among those timed here. Atoms count as bonded within 1.22 times the sum of their covalent radii plus 0.1 Å, and hollows of different stacking aren't told apart.", "search": "The learned potential PET-MAD began 18 scans and 40 guesses with the bonds half made, and refined the lowest, which it also tried at 24 other places. Another learned potential climbed from 32 copies of the lowest tops. DFT tried 2 of the lowest paths, and a lower one may exist. Moves between sites and conformers are taken to be faster than the step. One calculator jumped between all these structures, which is the likely cause of any warning on its trajectory's energy.", "known_errors": ["Against 15 barriers of small molecules on Ru, Rh, Ir and NiAl, derived from measurements (three are those of functionals that match molecular beams, one of them RPBE), the mean absolute error was 0.41 eV (46% of the mean size) in rev-vdW-DF2, 0.50 (55%) in r²SCAN+rVV10, 0.35 (39%) in optB88-vdW and 0.16 (18%) in RPBE. On average rev-vdW-DF2 put the 7 from the gas 0.56 eV (77%) too low, the 5 splittings on the surface 0.29 eV (31%) too low and the 3 recombinations 0.28 eV (22%) too high. In rev-vdW-DF2, 29 differences between them of over 0.2 eV (0.87 on average) were 58% off, and 86% had the right sign. So rev-vdW-DF2 missed our pass mark (0.2 eV and 25%, with differences under 50% off and 85% right in sign). RPBE met it. Trends between faces are barely tested. No measured case had a halogen, a precursor or a large ligand, or was on Mo or a silicide.", "A random 162 steps were searched again on PET-MAD alone, about three times as hard and from another seed. In rev-vdW-DF2 its top was over 0.1 eV lower (about 14% of a typical barrier) in 24, and that much higher in 11. Only 10 of the lower ones were converged saddles that lead to the products, and those were at most 0.5 eV lower.", "As a test of the program alone, VASP made r²SCAN+rVV10 single points on the same structures for 1099 steps of smaller fragments without spin. Its barriers differed from our DFT code's by a mean 0.004 eV (0.6% of their mean size), and by at most 0.03."], "outcome": "The top is a saddle that was converged on DFT's forces, with a negative curvature along its mode. DFT relaxations from its two sides gave the structures before and after it. Those could stop at 0.05 eV/Å, so either may be a shelf and no true minimum.", "top_above_the_reactants_eV": {"rev-vdW-DF2": 1.03, "r²SCAN+rVV10": 1.19, "optB88-vdW": 1.04, "RPBE": 1.01, "range": "0.18 eV, 17% of their mean size (0.16 eV without RPBE)"}, "reaction_energy_eV": {"rev-vdW-DF2": -0.39, "r²SCAN+rVV10": -0.44, "optB88-vdW": -0.39, "RPBE": -0.38, "range": "0.06 eV, 15% of their mean size (0.05 eV without RPBE)", "signs": "agree"}, "rates": {"about": "By transition-state theory, at kT/h over the highest in free energy of the top and the two sides, with no tunnelling, diffusion or count of equivalent paths. Where two fragments meet, a constant is per site, and is to be multiplied by both coverages. The adsorbate's atoms vibrate harmonically on a rigid slab, with imaginary modes and those under 50 cm⁻¹ raised to that, which understates the entropy of what is loosely bound.", "°C": [200, 300, 400], "forward": {"rev-vdW-DF2_zero_point_change_to_the_top_eV": -0.11, "rev-vdW-DF2_prefactor_over_the_top_at_300_°C_per_s": "4.0e+12", "log10_rate_constant_per_s": {"rev-vdW-DF2": [2.7, 4.5, 5.7], "r²SCAN+rVV10": [1.1, 3.1, 4.6], "optB88-vdW": [2.6, 4.4, 5.7], "RPBE": [2.9, 4.7, 5.9], "range": [1.8, 1.6, 1.3], "range_without_RPBE": [1.6, 1.4, 1.1]}}, "backward": {"rev-vdW-DF2_zero_point_change_to_the_top_eV": -0.16, "rev-vdW-DF2_prefactor_over_the_top_at_300_°C_per_s": "2.3e+12", "log10_rate_constant_per_s": {"rev-vdW-DF2": [-1.1, 1.2, 2.9], "r²SCAN+rVV10": [-3.3, -0.6, 1.4], "optB88-vdW": [-1.3, 1.1, 2.8], "RPBE": [-0.8, 1.5, 3.1], "range": [2.5, 2.1, 1.7], "range_without_RPBE": [2.2, 1.8, 1.5]}}}, "in_rev-vdW-DF2": {"apart": {"CH3C(CH)C(CH2)CH3*": "C to 3 Ru; H to 1 Ru; C to 1 Ru (×2); C to 2 Ru", "O*": "O to 2 Ru", "CH3C(C)C(CH2)CH3*": "C to 3 Ru; C to 1 Ru (×2); C to 2 Ru", "OH*": "O to 2 Ru"}, "along_the_path": {"before": {"eV_against_the_top_on_the_structures_mesh": -0.66, "parting_C1–H2_Å": 1.12, "forming_H2–O16_Å": 2.61, "bonded": "C to 3 Ru; C to 1 Ru (×2); C to 2 Ru; H to 1 Ru; O to 2 Ru"}, "top": {"eV_against_the_top_on_the_structures_mesh": 0.0, "parting_C1–H2_Å": 1.36, "forming_H2–O16_Å": 1.33, "bonded": "C to 3 Ru; C to 1 Ru (×2); C to 2 Ru; H to 1 Ru; O to 2 Ru"}, "after": {"eV_against_the_top_on_the_structures_mesh": -0.76, "parting_C1–H2_Å": 2.63, "forming_H2–O16_Å": 0.98, "bonded": "C to 3 Ru; C to 1 Ru (×2); C to 2 Ru; H to 1 Ru; O to 2 Ru"}}, "at_the_top": {"bonds_to_the_slab_Å": {"C1–Ru(s)": [2.01, 2.2, 2.23], "C3–Ru(s)": [2.23], "C8–Ru(s)": [2.18], "C9–Ru(s)": [2.19, 2.31], "H11–Ru(s)": [1.97], "O16–Ru(s)": [1.98, 2.05]}, "own_bonds_Å": {"C1–H2": 1.36, "C1–C3": 1.44, "C3–C4": 1.51, "C3–C8": 1.51, "C8–C9": 1.45, "C9–H11": 1.15, "C8–C12": 1.51}, "bader_charge_e": -1.34, "bader_charges_e": {"C1": -0.56, "C3": -0.07, "C4": 0.02, "C8": -0.07, "C9": -0.26, "C12": 0.03, "O16": -0.92}, "work_function_eV": {"clean": 4.87, "with_it": 4.51}, "d_band_centre_of_the_bonded_atoms_when_clean_eV": -1.42, "largest_move_of_a_slab_atom_Å": 0.12, "wavenumbers_cm-1": "1458i 115 125 139 183 193 221 227 237 265 312 329 356 407 450 527 538 564 626 693 717 890 931 948 962 989 995 1050 1081 1108 1186 1241 1250 1338 1344 1356 1408 1414 1423 1429 2437 2897 2900 2962 2966 2990 3006 3020", "structure_Å": "C1 0.00 0.00 0.45; H2 1.26 -0.38 0.78; C3 -0.74 0.84 1.36; C4 -0.04 1.84 2.25; H5 0.86 2.24 1.76; H6 -0.69 2.69 2.50; H7 0.26 1.36 3.20; C8 -2.06 0.29 1.85; C9 -3.20 1.17 1.82; H10 -4.06 0.96 2.48; H11 -2.94 2.29 1.86; C12 -1.99 -0.83 2.88; H13 -1.34 -1.64 2.52; H14 -1.56 -0.44 3.82; H15 -2.98 -1.24 3.10; O16 2.51 -0.75 1.09; Ru(s) 1.06 0.33 -1.45; Ru(s) -1.26 1.41 -0.72; Ru(s) -0.97 -1.30 -0.73; Ru(s) -3.24 -0.16 0.08; Ru(s) -3.59 2.57 0.02; Ru(s) 3.38 0.55 -0.11; Ru(s) 3.55 -2.08 -0.07"}}, "run_times": ["a search for a fragment's poses with the learned potential PET-MAD (95 atoms): 1,410 s on 16 vCPUs (Intel Xeon).", "a search for a step's saddles with the learned potential PET-MAD (96 atoms): 2,062 s on 16 vCPUs (Intel Xeon).", "rev-vdW-DF2 search for a saddle and its ends in our DFT code, with the learned potential PET-MAD choosing the steps (96 atoms): 1,581 s on 16 vCPUs (Intel Xeon).", "rev-vdW-DF2 relaxation of a slab in our DFT code (80 atoms): 45 s on 16 vCPUs (AMD EPYC).", "rev-vdW-DF2 single point on a slab in our DFT code, with a search for lower electronic states, 3 runs (80 to 96 atoms): 31 to 1,527 s each on 16 vCPUs (AMD EPYC, Intel Xeon).", "r²SCAN+rVV10 single point on a slab in our DFT code, with a search for lower electronic states, 2 runs (80 to 96 atoms): 170 to 222 s each on 16 vCPUs (AMD EPYC).", "optB88-vdW single point on a slab in our DFT code, with a search for lower electronic states, 2 runs (80 to 96 atoms): 45 to 82 s each on 16 vCPUs (AMD EPYC).", "RPBE single point on a slab in our DFT code, with a search for lower electronic states, 2 runs (80 to 96 atoms): 39 to 189 s each on 16 vCPUs (AMD EPYC, Intel Xeon).", "searches for saddles and their ends with a learned potential, and not DFT (96 atoms): 17 s on one shared H100.", "rev-vdW-DF2 force constants of an adsorbate by finite differences in our DFT code, 3 runs (96 atoms): 652 to 1,483 s each on 16 vCPUs (AMD EPYC, Intel Xeon)."]}